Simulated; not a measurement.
{"formula": "ZrNi5P2", "space_group": "Immm", "property": "optical response and colour of a metal", "method": {"name": "r²SCAN", "program": "dft", "known_error": "In our tests on 21 metals, its reflectance near 633 nm missed the measured one by 4 percentage points in the median, but by 19 to 28 in copper, TiN and AuAl₂, and in an earlier test by 38 in VN."}, "notes": ["The spectrum is that of independent particles, without local fields or spin–orbit coupling. The free electrons' damping isn't calculated, but taken as 0.1 eV. The transitions between bands are smeared by 0.1 eV, and their lifetimes, which would smooth peaks and dips, are left out.", "A reflectance is a flat surface's at normal incidence, and the colour is that of its mirror reflection in daylight. They and ε are means over polarisations. The film is free-standing and has that mean ε, and the sunlight is AM1.5G. The sphere is far smaller than the wavelength, and a value for a range is a mean over photon energy.", "The lowest plasmon is taken as the first energy at which ε₁ rises through zero with an ε₂ under 2, or under 5 if that zero is sharp. The strongest peak of energy loss can lie far higher. Over 8 eV ε₁ often grazes zero, so the plasmon can be many eV wide, and another zero could have counted. Its energy hasn't been tested against measurement."], "structure": {"cell": {"a": 3.578, "b": 6.382, "c": 8.511}, "sites": [["Zr", "2a", 0, 0, 0], ["Ni", "2d", 0.5, 0, 0.5], ["Ni", "8l", 0, 0.1923, 0.35], ["P", "4j", 0.5, 0, 0.2482]], "relaxed_in": "r²SCAN", "starting_structure": "a calculated one from the Alexandria database"}, "values": {"unscreened_plasma_energy_of_free_electrons_eV": 3.23, "least_unscreened_plasma_energy_over_polarisations_eV": 3.03, "polarisation_of_plasmon_and_onset": "none, as they are those of the mean ε", "lowest_plasmon_eV": 19.61, "interband_onset_eV": null, "reflectance_percent": {"450 nm": 41, "550 nm": 50, "633 nm": 55, "650 nm": 55}, "permittivity_at_633_nm": {"ε1": -1.9, "ε2": 18}, "interband_ε2": {"0.5 eV": 88, "0.75 eV": 40, "1 eV": 28, "1.25 eV": 24, "1.5 eV": 23, "2 eV": 17, "3 eV": 13, "5 eV": 7.7}, "plasmonic_quality_−ε1/ε2_at_633_nm": 0.11, "colour_CIELAB": {"L*": 76, "a*": 2, "b*": 10, "C*": 10}, "sunlight_absorbed_by_an_opaque_piece_percent": 45, "daylight_through_a_10_nm_film_percent": 30, "width_of_hyperbolic_range_eV": 0.0, "absorption_of_a_small_sphere_in_water_um2_per_um3": {"400 to 700 nm": 17, "700 to 1350 nm": 5.9}, "mean_interband_ε2_from_800_to_2500_nm": 35}, "ground_state": {"method": "r²SCAN", "program": "dft", "energy_above_hull_meV_per_atom": 58, "magnetic_order": "none"}, "notes_on_the_results": {"notes": ["The free electrons' plasma energy is 3.23 eV (3.0 along a, 3.4 along b and 3.3 along c). The mean ε₁ first rises through zero at 1.39 eV, but with an ε₂ of 23 that is too damped to count as a plasmon. The lowest zero that is sharp, or has little loss, is the plasmon at 19.61 eV.", "The mean ε₂ of the transitions between bands is already over 1 at 0.3 eV, the lowest energy that is looked at, so no onset is given. A clear window, in which it stays under 1 just above the plasmon, is looked for only where the plasmon lies under 5 eV.", "At 633 nm, by axis, ε is 4.3 + 19i along a, −6.7 + 18i along b and −3.4 + 17i along c. Depending on the polarisation, it reflects 50% along a, 60% along b and 55% along c, a contrast of 11 points by the unrounded values.", "The absorption of a small sphere of it in water has no strong, clear peak between 0.5 and 5 eV, but rises to 52 μm² per μm³ by 5 eV. The sphere's plasmon needs ε₁ near −3.5 and a small ε₂.", "From 1.27 eV to 2.78 eV, ε₁ is negative for one polarisation and positive for another, and that is the widest of several such stretches. But to count as hyperbolic it has to be larger in size than ε₂ in both, and no such range is 0.05 eV wide. Within that stretch it comes nearest at 1.72 eV, where ε is 5.9 + 20i along a, −7.3 + 25i along b and −1.6 + 21i along c."]}, "run_times": {"this_property": ["r²SCAN single point with independent-particle optics (8 atoms, 576 k-points, 288-point k-mesh for the optics, 120 bands, k·p interpolation between the k-points): 2.3 min on 4 vCPUs (Intel Xeon)."]}}